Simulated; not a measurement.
{"formula": "K4MnO4", "space_group": "P-1", "property": "effective masses", "method": {"name": "r²SCAN+U without spin–orbit coupling or phonons, as the bare bands' conductivity masses, averaged over each edge's carriers at 300 K", "program": "The DFT code and BoltzTraP2 26.3.1"}, "notes": ["A carrier's mass is the harmonic mean over directions.", "The distance to the next band is the least at one k-point, among the states within 0.1 eV of the edge.", "A density-of-states mass is that of one band with both spins which would hold as many carriers.", "The moments are held in their order, which a real crystal may have lost at 300 K. Another order, even of nearly the same energy, can halve or double a heavy mass.", "Values are capped at 50 mₑ. A heavier mass is only rough, and the interpolation's noise can make it far too light.", "These masses can depend strongly on the U, and with the same U two codes differed by a quarter in one of our tests. Real carriers in such a crystal may hop as small polarons, which are left out.", "Coordinates of k are in the reciprocal axes of the conventional cell.", "The remaining notes are on the crystal's structure and ground state.", "In our tests on oxides, the gap in r²SCAN with a U missed measured ones by 0.5 eV on average, and was about as often too wide as too narrow.", "r²SCAN+U can choose the wrong magnetic order, or give one to a crystal that really has none."], "caution": "Some of these results are doubtful; see the notes after them.", "values": {"electron_mass_mₑ": 4.3, "electron_masses_by_direction_mₑ": {"at 2° from a": 2.9, "at 18° from the normal to the ac plane": 3.8, "at 13° from the normal to the ab plane": 12}, "electron_density_of_states_mass_mₑ": 2.5, "effective_density_of_conduction_states_at_300_K_per_cm3": 9.8e+19, "conduction_bottom_at": "zone-boundary point k = (0.5, 0, 0.5)", "distance_to_the_next_conduction_band_of_its_spin_eV": 0.09, "distance_to_the_conduction_bottom_of_the_other_spin_eV": 0.96, "hole_mass_mₑ": 9.7, "hole_masses_by_direction_mₑ": {"at 10° from b": 4.0, "at 14° from the normal to the bc plane": 23, "at 14° from c": "over 50"}, "hole_density_of_states_mass_mₑ": 8.6, "effective_density_of_valence_states_at_300_K_per_cm3": 6.3e+20, "valence_top_at": "near k = (0.21, 0.08, −0.28)", "distance_to_the_next_valence_band_of_its_spin_eV": 0.01, "distance_to_the_valence_top_of_the_other_spin_eV": 1.59}, "structure": {"cell": {"a": 6.235, "b": 6.423, "c": 9.388, "alpha": 78.28, "beta": 71.43, "gamma": 67.14}, "sites": [["K", "2i", 0.0091, 0.2797, 0.4386], ["K", "2i", 0.0839, 0.7552, 0.156], ["K", "2i", 0.2675, 0.2466, 0.0353], ["K", "2i", 0.4666, 0.2204, 0.6241], ["Mn", "2i", 0.3435, 0.7326, 0.7515], ["O", "2i", 0.1755, 0.5432, 0.8069], ["O", "2i", 0.1999, 0.96, 0.6304], ["O", "2i", 0.3282, 0.9029, 0.8883], ["O", "2i", 0.3673, 0.4561, 0.3434]], "relaxed_in": "r²SCAN+U (U = 1.7 eV on Mn)", "starting_structure": "a calculated one from the Materials Project"}, "ground_state": {"method": "r²SCAN+U", "program": "dft", "energy_above_hull_meV_per_atom": 0, "magnetic_order": "ferromagnetic", "kind_of_order_is_decided_in_this_method": false}, "notes_on_the_results": {"notes": ["Holes, whose edge lies at a point near k = (0.21, 0.08, −0.28): 4.04 mₑ at 10° from b, 23.3 at 14° from the normal to the bc plane and 51 at 14° from c, with a harmonic mean of 9.68. Their density-of-states mass, that of one band with both spins which would hold as many carriers as all their valleys do, is 8.56 mₑ. At the edge's own wavevector, the next band of its spin lies 0.07 eV lower. Among the states within 0.1 eV of the edge, that vertical distance falls to about 0.01 eV. The other spin's edge lies about 1.59 eV lower.", "HSE06 puts the valence top at zone-boundary point k = (0, 0, 0.5), so the holes' masses may differ from these.", "The gap of these bands, 1.09 eV, is well under HSE06's, 2.43, but HSE06 can overstate the gaps of such compounds, so either may be the nearer.", "The remaining notes are on the crystal's structure and ground state.", "The magnetic order is undecided, since the lowest states are too close to rank with confidence.", "The gap depends on the order: in r²SCAN+U and on the same k-points, another state, with opposed spins and no net moment, has a gap that is 0.14 eV wider."], "on_the_method": {"known_error": "We have no test on magnets or on bands as narrow as its electrons' and holes', whose masses depend strongly on the functional and the U, and whose real carriers often hop as small polarons."}}, "run_times": {"this_property": ["r²SCAN+U single point with band energies, 6 runs (18 atoms, 144 k-points, spin-polarised): from 21 s (bands at 7 k-points) to 82 s (bands at 320 k-points) on 16 vCPUs, summing to 4.5 min.", "BoltzTraP2, band interpolation and Boltzmann transport (18 atoms, 6 bands, 335 irreducible k-points): 6 s on 4 vCPUs (AMD EPYC).", "Together these used 73 vCPU-minutes."]}}